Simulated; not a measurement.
{"formula": "C6H15F4NS", "space_group": "P-1", "property": "orbital make-up of the electronic states", "method": {"name": "r²SCAN+rVV10, with Löwdin's projections of the states", "program": "our DFT code", "known_error": "In our tests on 61 crystals, our DFT code and VASP agreed within 0.05 eV on a centre and 1 point on a share nine times in ten, but another choice of orbitals often changes a share by 10 to 60% of itself, and typically moves a centre by 0.1 eV, or by 0.3 for an early metal's d and 0.7 for a metal's p."}, "notes": ["Our DFT code projects the states on free atoms' orbitals, made orthogonal by Löwdin's method, and our own script averages over energy, so counts and shares are approximate.", "A shell's centre is the mean energy of the middle 80% of its filled states, over all its element's atoms, and its marks are the means around their 10% and 90% points. Its count includes its share of the bonds, so a formally empty shell has one too.", "Energies are from the valence-band top, and states are counted down to −12 eV. A shell may have gaps between its marks, so its centre is a mean and needn't be a level. Weight in a distant band can pull a mark far out, and the centre too.", "The shares of the highest filled and the lowest empty state are means over any states that are degenerate with them. Those within 0.3 eV can differ, since a flatter band nearby can outweigh that state.", "The rest of the states lies in shells that aren't named, such as most elements' outer s, or in no orbital, as between the atoms.", "The remaining notes are on the crystal's structure and ground state.", "In a crystal of molecules, the gap in r²SCAN+rVV10 was typically 35 to 45% narrower than by G₀W₀ in our tests."], "caution": "Some of these results are doubtful; see the notes after them.", "values": {"filled_shells": {"C 2p": {"electrons_per_atom": 3.1, "centre_eV": -4.3, "lower_mark_eV": -7.5, "upper_mark_eV": -2.5}, "H 1s": {"electrons_per_atom": 0.7, "centre_eV": -4.59, "lower_mark_eV": -9.7, "upper_mark_eV": -2.3}, "N 2p": {"electrons_per_atom": 3.4, "centre_eV": -4.59, "lower_mark_eV": -10.1, "upper_mark_eV": -0.1}, "S 3p": {"electrons_per_atom": 1.9, "centre_eV": -6.79, "lower_mark_eV": -8.7, "upper_mark_eV": -0.9}, "F 2p": {"electrons_per_atom": 5.3, "centre_eV": -4.86, "lower_mark_eV": -8.3, "upper_mark_eV": -2.9}}, "shares_within_0.3_eV_of_the_valence_band_top_percent": {"N 2p": 36, "F 2p": 17, "C 2p": 12, "H 1s": 11, "S 3p": 11, "the rest": 12}, "shares_within_0.3_eV_of_the_conduction_band_bottom_percent": {"S 3p": 53, "F 2p": 19, "N 2p": 10, "H 1s": 4, "C 2p": 1, "the rest": 13}, "shares_of_the_highest_filled_state_percent": {"N 2p": 35, "F 2p": 17, "S 3p": 12, "C 2p": 12, "H 1s": 11, "the rest": 13}, "shares_of_the_lowest_empty_state_percent": {"S 3p": 51, "F 2p": 20, "N 2p": 10, "H 1s": 4, "C 2p": 1, "the rest": 14}}, "structure": {"cell": {"a": 6.714, "b": 7.556, "c": 9.497, "alpha": 72.99, "beta": 80.6, "gamma": 72.95}, "sites": [["C", "2i", 0.0468, 0.4317, 0.2673], ["C", "2i", 0.1108, 0.1475, 0.7323], ["C", "2i", 0.1642, 0.4676, 0.6684], ["C", "2i", 0.1809, 0.935, 0.8077], ["C", "2i", 0.2734, 0.2358, 0.9043], ["C", "2i", 0.3899, 0.3638, 0.9336], ["H", "2i", 0.0485, 0.7949, 0.2235], ["H", "2i", 0.0423, 0.4319, 0.1529], ["H", "2i", 0.0891, 0.2826, 0.3316], ["H", "2i", 0.0758, 0.8659, 0.781], ["H", "2i", 0.1061, 0.1683, 0.614], ["H", "2i", 0.118, 0.2556, 0.9653], ["H", "2i", 0.1723, 0.4939, 0.272], ["H", "2i", 0.1558, 0.4705, 0.554], ["H", "2i", 0.1711, 0.907, 0.9278], ["H", "2i", 0.2807, 0.5426, 0.6669], ["H", "2i", 0.3058, 0.5153, 0.9041], ["H", "2i", 0.3395, 0.8685, 0.769], ["H", "2i", 0.3562, 0.0867, 0.9466], ["H", "2i", 0.4086, 0.3219, 0.0517], ["H", "2i", 0.4551, 0.6524, 0.1253], ["N", "2i", 0.2459, 0.2638, 0.7472], ["S", "2i", 0.4491, 0.8643, 0.3784], ["F", "2i", 0.2206, 0.9278, 0.47], ["F", "2i", 0.3303, 0.9713, 0.2156], ["F", "2i", 0.3931, 0.6758, 0.3747], ["F", "2i", 0.4479, 0.2665, 0.4572]], "relaxed_in": "r²SCAN+rVV10", "starting_structure": "a measured one from the Crystallography Open Database"}, "ground_state": {"method": "r²SCAN+rVV10", "program": "our DFT code", "energy_above_hull_meV_per_atom": 220, "magnetic_order": "none"}, "notes_on_the_results": {"notes": ["What a shell has below the lowest energy that is counted, as in the 2s bands of N, O and F, is left out, so its count can be short. That limit may run through a band here, so the marks and centres of N 2p may depend on it.", "The remaining notes are on the crystal's structure and ground state.", "Its volume ends 8% smaller than in the measured structure from which it began. The calculation leaves out thermal and zero-point expansion."]}, "run_times": {"this_property": ["Our DFT code, r²SCAN+rVV10 single point with density of states (54 atoms, 48 k-points, 432-point k-mesh for the density of states): 1.7 min on 16 vCPUs (AMD EPYC)."]}}